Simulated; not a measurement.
{"material": "PdSn₃ with Au on 2 of 8 Pd sites", "family": "alloyed compounds of solder joints and wire bonds", "design": {"compound": "PdSn3", "pad_additive": "Au", "pad_percent": 30, "solder_additive": "none", "solder_percent": 10}, "formula": "Pd3AuSn12", "started_from": "a measured structure of the plain compound (Solid State Sciences 6, 147, 2004; Crystallography Open Database 1536193)", "space_group_of_that_start": "Cmce", "method": "r²SCAN, at 0 K, with the cell and atoms relaxed and without spin–orbit coupling", "check_against_measurements": {"summary": "For plain compounds the change of volume passed its check against diffraction, where differences between two missed by 1.6 percentage points (root mean square, 106 crystals), or 2.1 for those of Fe and Co (19). So did an additive's effect on it in alloys without Fe or Co, missing by 0.8 in 10 series. The heat was compared with calorimetry on 52 crystals, and on 11 additions, whose effects it missed by 3.7 kJ for each mole of atoms, against a bar of 2.5, and the energy above rivals is unchecked.", "properties": {"change of volume": {"bar": "missed, with an error in an additive's effect of 1.01 percentage points in alloys with Fe or Co, the only ones that missed, against a bar of 1 and 1.7 for predicting no change", "least_change_taken_as_resolved": "2.2 percentage points"}, "heat of reaction": {"bar": "missed, with an error in a change of 11 kJ for each mole of atoms, against a bar of 8 and 27 for predicting no change", "least_change_taken_as_resolved": "11.1 kJ/mol of atoms"}}}, "warnings": "The compound is in the lowest of the ordered structures that were tried, which isn't always the one that is known, and it may form only when hot or under pressure. Most measured compounds of Cu, Ni, Fe and Co give out more heat than is calculated, so a positive heat needn't mean that one doesn't form. The rivals are the elements and a list of binary compounds, calculated in the same way, with no solid solutions or ternary compounds. Phonons aren't tested.", "volume_change_on_forming_from_the_solid_elements_percent": -4.56, "heat_of_formation_kJ_per_mole_of_atoms": -23.13, "energy_above_its_rivals_kJ_per_mole_of_atoms": 2.73, "rivals_lowest_mixture_by_shares_of_the_atoms": {"Sn": 0.25, "AuSn2": 0.188, "PdSn2": 0.562}, "largest_move_of_an_atom_on_relaxing_angstrom": 0.18, "largest_strain_of_the_cells_shape_percent": 0.3, "passes_the_test_of_stability": true, "test_of_stability": "On relaxing, no atom moves by over 0.6 Å and the cell's shape strains by at most 12%. The crystal also lies at most 5 kJ for each mole of atoms above its rivals, or, if the compound without additives already lies above its own rivals, at most 5 kJ more than that.", "volume_cubic_angstrom_per_atom": 23.447, "density_g_per_cm3": 8.59, "structure_before_relaxing": {"cell_angstrom": [[9.3031, 0.0, 0.0], [-0.0431, 9.303, 0.0], [-2.315, -2.3258, 8.713]], "symbols": ["Au", "Pd", "Au", "Pd", "Sn", "Sn", "Sn", "Sn", "Sn", "Sn", "Sn", "Sn", "Sn", "Sn", "Sn", "Sn", "Pd", "Pd", "Pd", "Pd", "Sn", "Sn", "Sn", "Sn", "Sn", "Sn", "Sn", "Sn", "Sn", "Sn", "Sn", "Sn"], "fractional_positions": [[0.0427, 0.0427, 0.1708], [0.4573, 0.4573, 0.8292], [0.4573, 0.9573, 0.8292], [0.5427, 0.0427, 0.1708], [0.5895, 0.2504, 0.0], [0.4105, 0.7496, 0.0], [0.7496, 0.9105, 0.0], [0.2504, 0.0895, 0.0], [0.83375, 0.16445, 0.3372], [0.16625, 0.83555, 0.6628], [0.33555, 0.16625, 0.6628], [0.66445, 0.83375, 0.3372], [0.33485, 0.00415, 0.3372], [0.66515, 0.99585, 0.6628], [0.49585, 0.66515, 0.6628], [0.50415, 0.33485, 0.3372], [0.5427, 0.5427, 0.1708], [0.9573, 0.9573, 0.8292], [0.9573, 0.4573, 0.8292], [0.0427, 0.5427, 0.1708], [0.0895, 0.7504, 0.0], [0.9105, 0.2496, 0.0], [0.2496, 0.4105, 0.0], [0.7504, 0.5895, 0.0], [0.33375, 0.66445, 0.3372], [0.66625, 0.33555, 0.6628], [0.83555, 0.66625, 0.6628], [0.16445, 0.33375, 0.3372], [0.83485, 0.50415, 0.3372], [0.16515, 0.49585, 0.6628], [0.99585, 0.16515, 0.6628], [0.00415, 0.83485, 0.3372]]}, "structure_after_relaxing": {"cell_angstrom": [[9.2684, 0.0001, -0.0039], [-0.0429, 9.2768, 0.0019], [-2.31, -2.3175, 8.7268]], "symbols": ["Au", "Pd", "Au", "Pd", "Sn", "Sn", "Sn", "Sn", "Sn", "Sn", "Sn", "Sn", "Sn", "Sn", "Sn", "Sn", "Pd", "Pd", "Pd", "Pd", "Sn", "Sn", "Sn", "Sn", "Sn", "Sn", "Sn", "Sn", "Sn", "Sn", "Sn", "Sn"], "fractional_positions": [[0.04789, 0.04867, 0.19114], [0.45812, 0.45784, 0.83218], [0.45242, 0.95298, 0.80877], [0.54099, 0.04009, 0.16188], [0.58998, 0.25529, 0.00315], [0.41139, 0.74591, 0.00251], [0.74934, 0.91042, -0.00087], [0.25045, 0.08953, 0.00137], [0.82538, 0.16699, 0.34088], [0.15333, 0.83275, 0.66332], [0.33246, 0.17467, 0.65939], [0.66501, 0.83369, 0.33201], [0.34515, 0.00327, 0.3404], [0.67777, 0.99717, 0.65956], [0.49701, 0.65579, 0.65908], [0.50363, 0.33226, 0.3353], [0.54315, 0.54317, 0.17297], [0.95936, 0.95946, 0.83833], [0.95663, 0.45608, 0.82701], [0.04172, 0.54198, 0.1678], [0.0877, 0.74489, -0.00369], [0.91027, 0.25318, -0.00275], [0.25005, 0.4113, 0.00118], [0.75016, 0.58834, -0.00078], [0.33528, 0.6656, 0.33439], [0.66532, 0.33509, 0.66486], [0.83461, 0.66388, 0.66436], [0.168, 0.34764, 0.34099], [0.83229, 0.50183, 0.33469], [0.16733, 0.49958, 0.66832], [0.9976, 0.16739, 0.66553], [0.00021, 0.82329, 0.33676]]}, "additives_sites": "One ordered arrangement, the lowest that the learned potential PET-MAD found on relaxing candidates. It also gave the starting volume.", "unused_percentage": "Where the design's additive is \"none\", nothing is added, and the percentage beside it has no effect.", "run_times": ["search of arrangements with the learned potential PET-MAD (32 atoms): 56 s on 16 vCPUs (Intel Xeon).", "r²SCAN relaxation of the cell (32 atoms): 653 s on 16 vCPUs (AMD EPYC).", "r²SCAN relaxation of the cell (32 atoms): 586 s on 60 vCPUs (AMD EPYC).", "r²SCAN bands in the DFT code (32 atoms): 125 s on 60 vCPUs (AMD EPYC)."]}